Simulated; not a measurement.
{"formula": "Ba3Sr2InAl5", "space_group": "P-6m2", "property": "plasma frequency and Fermi velocity", "method": {"name": "r²SCAN", "program": "The DFT code and BoltzTraP2 26.3.1", "known_error": "In our tests on 28 metals, its plasma frequencies missed the measured ones by 13% in the median and were mostly too high, most of all in the magnets Fe and FeSn, at 1.7 and 2.6 times the measured."}, "notes": ["BoltzTraP2 interpolated the bands from 364 irreducible k-points. The sums over the Fermi surface are at 300 K, without spin–orbit coupling. The plasma frequency is Drude's, unscreened. All electrons are taken to have one mean free path λ, which isn't calculated. Correlations that make electrons heavier are left out.", "These are the figures of the magnetic order that is given, and can change much with that order."], "caution": "The crystal's structure or ground state is in some doubt; see the notes after the results.", "values": {"plasma_frequency_eV": 2.26, "rms_fermi_velocity_1e5_m_per_s": 3.49, "resistivity_times_mean_free_path_1e-16_ohm_m2": 37.6, "lowest_plasma_frequency_eV": 1.98, "highest_plasma_frequency_eV": 2.39, "resistivity_times_mean_free_path_along_best_axis_1e-16_ohm_m2": 33.5, "resistivity_times_mean_free_path_along_worst_axis_1e-16_ohm_m2": 49.6, "spin_polarisation_of_current_percent": 8}, "structure": {"cell": {"a": 5.958, "c": 11.273}, "sites": [["Ba", "1a", 0, 0, 0], ["Ba", "2h", "1/3", "2/3", 0.2034], ["Sr", "2i", "2/3", "1/3", 0.3352], ["In", "1e", "2/3", "1/3", 0], ["Al", "2g", 0, 0, 0.3193], ["Al", "3k", 0.174, 0.826, 0.5]], "relaxed_in": "r²SCAN", "starting_structure": "a calculated one from the Open Quantum Materials Database"}, "ground_state": {"method": "r²SCAN", "program": "dft", "energy_above_hull_meV_per_atom": 8, "magnetic_order": "ferromagnetic"}, "notes_on_the_results": {"notes": ["The plasma frequency is 2.39 eV in the ab plane and 1.98 along c, with a root mean square of 2.26.", "The resistivity times λ is 33.5 × 10⁻¹⁶ Ω m² in the ab plane and 49.6 along c, with a harmonic mean of 37.6.", "The mean plasma frequency is 1.66 eV for the majority spin and 1.53 eV for the minority spin, which add in squares. In these sums the two spins have 0.22 and 0.29 states per eV and atom, with root-mean-square velocities of 3.92 and 3.12 × 10⁵ m/s. With one relaxation time, the current's spin polarisation is 8%, in favour of the majority spin.", "The remaining notes are on the crystal's structure and ground state.", "DFT often gives a metal weak moments that the real one lacks, so this one's may not be real."]}, "run_times": {"this_property": ["r²SCAN single point with band energies, 7 runs (11 atoms, 486 k-points, spin-polarised): from 27 s (bands at 30 k-points) to 58 s (bands at 320 k-points) on 16 vCPUs (AMD EPYC), summing to 5.0 min.", "BoltzTraP2, band interpolation and Boltzmann transport, 4 runs (11 atoms, 12 bands): from 3 s (30 irreducible k-points) to 4 s (364 irreducible k-points) on 4 vCPUs (AMD EPYC), summing to 15 s.", "Together these used 82 vCPU-minutes."]}}